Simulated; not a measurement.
{"formula": "ZrCo2Cu", "space_group": "P4/mmm", "property": "relaxed structure and formation energy", "method": {"name": "r²SCAN", "program": "dft", "known_error": "On magnetic metals in our tests, it missed measured formation enthalpies by 0.08 eV per atom and volumes by 2% on average. Its competing phases and elements may have used any of our builds. Put on one zero, their energies agreed within 0.13 meV per atom in nine of ten, but about one magnetic run in fifty ended in another state."}, "notes": ["A learned potential took the relaxation's first steps, and DFT finished it. No distortion of lower symmetry was looked for, except any that an order of spins or orbitals brings, so the crystal may be unstable against one.", "The hull is built from a list of measured and predicted phases of these elements, in the same method. Most of those were relaxed by a learned potential and then loosely by DFT, which in a few left the potential's cell as it was.", "In our tests the cohesive energies of 22 transition metals missed by 0.4 eV per atom on average, and a compound carries its elements' errors in proportion.", "The states at the Fermi level are averaged over about 0.1 eV.", "The formation energy is relative to ω-Zr (lower in r²SCAN than its usual form), ferromagnetic fcc Co (lower in r²SCAN than its usual form) and fcc Cu.", "Our list of phases has no other structure of this formula, so none was compared.", "r²SCAN puts the magnetic metals Cr, Fe and Co too low in energy beside many of their compounds, so one that has been made can seem unstable, most of all where that element is among its competing phases. In our tests, the formation energies of CoSb, Co₂P, Zr₂Co, HfCo₂, FeGe, FeSi and Cr₃Si lay about 0.1 to 0.2 eV per atom above measured ones, but those of Pt's alloys with Cr or Fe (CrPt₃, FePt, FePt₃ and Fe₃Pt) lay about as far below.", "r²SCAN can give a metal moments that are too large, or that the real one lacks, and can choose the wrong order."], "structure": {"cell": {"a": 3.847, "c": 3.528}, "sites": [["Zr", "1a", 0, 0, 0], ["Co", "2e", 0, 0.5, 0.5], ["Cu", "1c", 0.5, 0.5, 0]], "relaxed_in": "r²SCAN", "before_relaxation": {"source": "a calculated one from the Alexandria database", "space_group": "P4/mmm", "cell": {"a": 3.88, "c": 3.562}, "sites": [["Zr", "1a", 0, 0, 0], ["Co", "2e", 0, 0.5, 0.5], ["Cu", "1c", 0.5, 0.5, 0]]}}, "values": {"formation_energy_eV_per_atom": -0.027, "energy_above_hull_meV_per_atom": 194, "cohesive_energy_eV_per_atom": 4.79, "band_gap_eV": 0.0, "states_at_fermi_level_per_eV_per_atom": 0.42, "unenhanced_sommerfeld_coefficient_mJ_per_K2_per_mol_of_atoms": 0.99, "density_g_per_cm3": 8.67, "volume_Å3_per_atom": 13.05, "magnetic_order": "ferromagnetic", "kind_of_order_is_decided_in_this_method": true, "net_moment_μB_per_formula_unit": 0.82, "dimensions_of_bonding": 3, "is_polar": false, "nearest_neighbours_Å": {"Co–Cu": 2.61, "Zr–Co": 2.61}, "neighbours": {"Zr": "8 Co at 2.61 Å and 4 Cu at 2.72 Å [cuboctahedron]", "Co": "4 Zr at 2.61 Å, 4 Cu at 2.61 Å and 4 Co at 2.72 Å [cuboctahedron]", "Cu": "8 Co at 2.61 Å and 4 Zr at 2.72 Å [cuboctahedron]"}, "shortest_distances_of_other_pairs_Å": {"Zr–Zr": 3.53, "Cu–Cu": 3.53}, "lowest_mixture_of_other_formulas": [{"formula": "Zr2Co3Cu4", "space_group": "Fmmm", "share_of_atoms": 0.562, "formation_energy_eV_per_atom": -0.216, "structure_is_by_analogy": true}, {"formula": "Zr6Co23", "space_group": "Fm-3m", "share_of_atoms": 0.32, "formation_energy_eV_per_atom": -0.195, "structure_is_from": "the Materials Project"}, {"formula": "ZrCo", "space_group": "Pm-3m", "share_of_atoms": 0.118, "formation_energy_eV_per_atom": -0.318, "structure_is_from": "the Materials Project"}], "energy_above_that_mixture_meV_per_atom": 194}, "run_times": {"relaxation_and_ground_state": ["The learned potential PET-OMat, first guess at the structure, which DFT may not use (4 atoms): 7 s on 4 vCPUs (Intel Xeon).", "r²SCAN single point, 15 runs: from 6 s (4 atoms, 588 k-points, spin-polarised, light settings) to 52 s (16 atoms, 196 k-points, spin-polarised, light settings) on 4 vCPUs, summing to 5.3 min.", "r²SCAN single point, 3 runs (spin-polarised): from 14 s (8 atoms, 10×10×10 k-mesh) to 58 s (16 atoms, 1,014 k-points) on 16 vCPUs, summing to 1.9 min.", "r²SCAN relaxation (4 atoms, 686 k-points, spin-polarised, 5 steps): 18 s on 4 vCPUs (AMD EPYC).", "r²SCAN relaxation, 5 runs (spin-polarised): from 11 s (4 atoms, 3,744 k-points, 5 steps) to 78 s (16 atoms, 1,014 k-points, 5 steps) on 16 vCPUs (AMD EPYC), summing to 2.5 min.", "r²SCAN single point (8 atoms, 294 k-points, spin-polarised, light settings): 41 s on 4 vCPUs (Intel Xeon).", "r²SCAN relaxation (8 atoms, 384 k-points, spin-polarised, 5 steps): 35 s on 16 vCPUs (Intel Xeon).", "r²SCAN single point with band energies (4 atoms, 4,056 k-points, bands at 356 k-points, spin-polarised): 12 s on 16 vCPUs (AMD EPYC).", "Together these used 1.8 vCPU-hours."]}}